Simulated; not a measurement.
{"formula": "Ca2(O2)Cl2", "space_group": "C2/m", "property": "spin–orbit splittings at the band edges", "method": {"name": "r²SCAN with spin–orbit coupling", "program": "dft", "known_error": "In our tests on 11 semiconductors with no atom heavier than tellurium, r²SCAN's split-off energies were typically 5% under the measured ones (in Carrier and Wei, arXiv:cond-mat/0403409), while its gaps are usually too narrow, and its spin splittings have had only one test against measurement (Sakano et al., arXiv:1205.3005)."}, "notes": ["The bands, and so the gap, were made self-consistent with spin–orbit coupling, with no atom moved.", "The crystal has an inversion, which with time reversal keeps every level twofold, so no band's spins are split.", "Coordinates of k are in the reciprocal axes of the conventional cell.", "The remaining notes are on the crystal's structure and ground state.", "The gap in r²SCAN+rVV10 is typically 20 to 30% too narrow, by our tests."], "caution": "The crystal's structure or ground state is in some doubt; see the notes after the results.", "values": {"r²SCAN_gap_without_the_coupling_eV": 3.47, "r²SCAN_gap_with_the_coupling_eV": 3.47, "valence_top_at": "zone-boundary point k = (1, 0, 0)", "conduction_bottom_at": "near k = (0.01, 0.52, 0.01)", "valence_spin_splitting_meV": 0, "valence_spin_splitting_coefficient_α_eV_Å": 0, "conduction_spin_splitting_meV": 0, "conduction_spin_splitting_coefficient_α_eV_Å": 0}, "structure": {"cell": {"a": 6.17, "b": 4.381, "c": 8.547, "beta": 93.36}, "sites": [["Ca", "4i", 0.2032, 0, 0.8323], ["O", "4g", 0, 0.3297, 0], ["Cl", "4i", 0.196, 0, 0.3327]], "relaxed_in": "r²SCAN+rVV10", "starting_structure": "a calculated one from the Alexandria database"}, "ground_state": {"method": "r²SCAN+rVV10", "program": "dft", "energy_above_hull_meV_per_atom": 41, "magnetic_order": "none"}, "notes_on_the_results": {"notes": ["Without the coupling, neither edge is a threefold level that lies clear of the other bands, so no split-off energy is given.", "The remaining notes are on the crystal's structure and ground state.", "Learned potentials relaxed some other structures of this formula and put them higher, and DFT didn't calculate them, so one may still be lower."]}, "run_times": {"this_property": ["r²SCAN single point, 2 runs (6 atoms): 11 s (96 k-points) and 13 s (336 k-points) on 4 vCPUs (Intel Xeon).", "r²SCAN single point with band energies, 3 runs (6 atoms, 96 k-points): from 8 s (bands at 15 k-points) to 24 s (bands at 165 k-points) on 4 vCPUs (Intel Xeon), summing to 46 s.", "r²SCAN+SOC single point with band energies (6 atoms, 96 k-points, with a search for the band edges over many further k-points): 6 s on 16 vCPUs (AMD EPYC).", "Together these used 6.3 vCPU-minutes."]}}